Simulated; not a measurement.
{"formula": "Sc3Rh2PdGa3", "space_group": "P-62m", "property": "Bader charges", "method": {"name": "r²SCAN, with Bader's analysis of the density", "program": "our DFT code", "known_error": "In our tests on over 100 crystals, our DFT code's and VASP's mean charges of an element differed by 0.01 e in the median, and by about 0.3 e at most, in perchlorates, where our DFT code's match a calculation with all the electrons."}, "notes": ["A Bader charge is not an oxidation state: in a salt it's usually smaller, and in an alloy it also counts how the atoms share the space.", "Our own script averages the atoms' charges, and gives any maximum of the density on a bond between two like atoms of a non-metal or metalloid to those atoms.", "Electrons between the atoms, as in an electride, count as an atom's unless the density has a maximum there."], "structure": {"cell": {"a": 7.143, "c": 3.435}, "sites": [["Sc", "3f", 0.4028, 0, 0], ["Rh", "2d", "1/3", "2/3", 0.5], ["Pd", "1a", 0, 0, 0], ["Ga", "3g", 0.7288, 0, 0.5]], "relaxed_in": "r²SCAN", "starting_structure": "a calculated one from the Open Quantum Materials Database"}, "values": {"mean_charges_e": {"Sc": 1.59, "Rh": -1.6, "Pd": -1.18, "Ga": -0.13}, "mean_basin_volumes_Å3": {"Sc": 10.8, "Rh": 23.6, "Pd": 20.7, "Ga": 17.1}}, "ground_state": {"method": "r²SCAN", "program": "our DFT code", "energy_above_hull_meV_per_atom": 33, "magnetic_order": "none"}, "run_times": {"this_property": ["Our DFT code, r²SCAN single point with Bader charges (9 atoms, 686 k-points): 30 s on 4 vCPUs (AMD EPYC)."]}}